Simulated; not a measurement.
{"material": "amorphous SiO₂/largely crystalline HfO₂ with an oxide layer of 75% Zr and 25% Lu", "family": "dipole layers between amorphous silica and largely crystalline hafnia", "design": {"dopant": "Zr", "codopant": "Lu", "share": 25}, "added_cations_1e14_per_cm2": {"Lu": 1.81, "Zr": 5.44}, "method": "Learned potentials made this structure. NEP89 quenched the two films, and PET-MAD relaxed them, and then, with every mass set to 25 u, melted the middle of the stack at 5000 K, held it at 3200 K for 4.5 ps, cooled it to 1400 K in 9 ps and then to 100 K, and relaxed it. r²SCAN at 500 eV (PAW, Γ point, dipole correction) then relaxed it for up to 12 steps, towards 0.12 eV/Å. Atoms tagged 0 stayed where the potentials put them, and those tagged 2 moved as one body. The undoped stacks' and crystalline oxides' values were calculated beforehand in the DFT code, with the same PAW files. A threshold shift is the vacuum step of a blank, which is the same stack with a layer of HfO₂, less this stack's.", "check_against_measurements": "This method missed its check: for six elements, differences between mean shifts were 0.32 V off, where 0.25 was allowed and predicting no change gives 0.44. That supports a large change's direction, and not its size. The other quantities are unchecked. No measured shift was compared for Lu. No measured shift was compared for Zr.", "limits": "There is no silicon channel, gate metal or fixed charge, and the layer was put at the interface by hand. The potentials have no explicit long-range electrostatics. PET-MAD's energies favour large dipoles more than r²SCAN's do, so it probably exaggerates differences between layers. The slab's free faces can set its gap. The melt's height is fixed by an assumed volume for each oxide, which the added thickness mostly repeats.", "note": "This is one small glass. Its step scatters from glass to glass by 0.6 to 1.2 V, depending on the layer, so only the mean of many is a prediction. A state's shares are as the DFT code divides it among the atoms, and another division would give other shares.", "zero_of_the_shifts": "The blank only adds HfO₂ to HfO₂, which should shift nothing, yet its vacuum step lies 0.26 ± 0.05 V from that of the stack with no layer, for an unknown cause. So the zero of these shifts is unsure by about that much, and those from the blank were mostly more negative than the measured ones. This layer's mean shift is negative from the blank and positive from the stack with no layer, so the calculation doesn't show which way it moves a threshold.", "threshold_shift_of_all_cells_V": {"mean": -0.093, "standard_error": 0.061, "cells": 127, "mean_from_the_stack_with_no_layer": 0.165}, "r2SCAN": {"vacuum_step_hafnia_less_silica_eV": -2.928, "slab_gap_eV": 3.617, "highest_filled_state_shares": {"O": 0.96, "Si": 0.03, "Hf": 0.0, "Lu": 0.0, "Zr": 0.0}, "lowest_empty_state_shares": {"O": 0.39, "Si": 0.0, "Hf": 0.61, "Lu": 0.0, "Zr": 0.0}, "threshold_shift_V": 1.247, "largest_force_left_eV_per_angstrom": 0.097, "dopants": {"Lu": {"effective_coordination_number": 5.15, "oxygen_bond_angstrom": 2.18, "share_of_its_oxygens_on_Si": 0.45, "share_of_its_oxygens_on_Hf": 0.45}, "Zr": {"effective_coordination_number": 5.45, "oxygen_bond_angstrom": 2.095, "share_of_its_oxygens_on_Si": 0.39, "share_of_its_oxygens_on_Hf": 0.61}}, "Si_O_Si_bridges": 39, "oxygens_on_one_Si": 18, "O_O_bonds": 0}, "structure_from_the_learned_potentials": {"cell_angstrom": [10.5, 10.5, 29.0], "elements": "O O Si O O Si O Si Si O O O Si O O O O O O O O O O Si O O O O O Si Si O Si Si O O O O Si O O O O Si Si O Si Si Si O O Si Si O Si O O O Si O O O Si O Si O O Si O O O Si O O Hf O O O Hf O Hf O O O O O O Hf O O Hf O O O O O Hf O Hf O Hf O Hf O Hf Hf O Hf Hf Hf O Hf O O Hf O O Hf O Hf O Hf O O O O O O O O Hf Hf O Hf O O O O Hf O Hf O O O Lu Zr O Zr Zr O O Lu Zr O O O Zr O O O O O O O O Zr O", "tags": "10111001000001111011110001100110010111100010001010000010110100100001101012122121121112211211112112221122221222212121212211221221111211122221121211111111111111111111111", "positions_angstrom": [[6.927, 7.029, 11.386], [4.267, 9.809, 8.841], [0.247, 1.609, 14.752], [9.503, 5.018, 13.33], [10.148, 2.497, 13.511], [1.011, 0.326, 6.794], [6.202, 9.382, 6.92], [6.867, 1.504, 13.184], [4.406, 6.244, 7.262], [1.91, 1.123, 5.692], [3.037, 5.492, 7.653], [6.726, 3.792, 5.233], [10.164, 8.204, 6.681], [1.087, 6.355, 10.062], [8.099, 9.944, 17.77], [2.342, 9.148, 10.593], [8.952, 3.53, 11.325], [7.624, 4.59, 7.651], [2.705, 0.969, 10.412], [8.004, 0.451, 13.611], [1.78, 2.057, 14.958], [0.514, 0.149, 11.754], [8.337, 10.475, 7.911], [10.288, 6.881, 9.222], [7.386, 8.302, 8.96], [1.846, 3.945, 9.368], [8.182, 9.356, 11.237], [5.408, 3.419, 7.514], [9.9, 5.67, 8.216], [2.102, 10.459, 11.611], [6.109, 6.7, 12.738], [10.489, 1.35, 7.499], [3.357, 1.663, 6.219], [1.729, 4.967, 10.613], [8.288, 2.269, 6.579], [0.919, 4.182, 11.785], [3.187, 5.275, 11.243], [6.966, 2.819, 14.159], [7.861, 7.988, 10.484], [9.252, 4.658, 5.729], [2.946, 2.609, 7.5], [0.332, 9.541, 6.068], [5.473, 5.222, 12.557], [2.288, 4.052, 7.828], [7.985, 3.82, 6.261], [8.599, 2.178, 9.215], [7.796, 2.791, 10.506], [4.647, 9.438, 7.3], [2.791, 10.181, 9.381], [0.233, 6.815, 6.046], [1.908, 10.267, 8.018], [6.268, 4.406, 8.504], [8.918, 1.454, 7.817], [4.84, 5.424, 5.897], [6.804, 10.033, 16.781], [10.433, 8.205, 8.295], [3.228, 5.394, 13.921], [6.623, 3.786, 9.938], [7.622, 9.087, 7.574], [9.207, 7.1, 10.368], [4.16, 0.255, 6.447], [5.475, 5.844, 8.471], [10.031, 3.766, 12.491], [4.175, 7.852, 7.053], [10.364, 5.351, 6.684], [8.543, 8.26, 6.521], [1.026, 4.237, 6.827], [3.918, 4.776, 12.6], [3.824, 3.165, 12.762], [4.233, 2.712, 5.303], [7.044, 1.828, 11.581], [5.255, 3.833, 5.918], [0.6, 1.184, 19.866], [6.635, 1.188, 23.707], [6.895, 2.851, 19.618], [6.638, 4.687, 23.717], [1.384, 1.186, 23.708], [3.04, 2.622, 18.365], [2.679, 9.928, 23.338], [3.936, 10.272, 16.058], [9.31, 8.116, 18.297], [9.405, 2.936, 21.948], [5.6, 1.163, 20.107], [2.737, 4.834, 19.691], [4.487, 7.444, 15.774], [9.076, 8.188, 23.76], [6.683, 6.434, 21.755], [1.496, 3.128, 19.607], [5.453, 4.714, 20.009], [6.68, 9.938, 21.75], [6.541, 6.58, 19.634], [8.163, 1.191, 19.668], [0.246, 4.691, 20.186], [5.067, 6.719, 18.145], [6.684, 2.944, 21.753], [8.0, 8.256, 19.83], [9.103, 4.73, 17.963], [1.432, 6.432, 21.755], [2.682, 2.932, 23.341], [6.636, 8.189, 23.708], [4.324, 1.218, 17.45], [8.047, 2.872, 17.704], [7.931, 9.934, 23.334], [4.152, 9.93, 21.948], [0.018, 1.186, 22.234], [7.932, 2.934, 23.338], [2.619, 7.948, 19.17], [7.932, 6.434, 23.34], [2.68, 6.429, 23.343], [0.017, 8.184, 22.234], [3.825, 8.182, 23.765], [3.834, 8.522, 17.587], [3.83, 4.68, 23.767], [2.211, 8.177, 16.487], [5.266, 8.182, 22.237], [0.225, 8.16, 20.08], [4.154, 6.432, 21.954], [2.649, 6.331, 15.51], [1.384, 8.181, 23.71], [0.021, 4.685, 22.238], [3.086, 10.355, 18.516], [1.5, 9.765, 19.558], [9.076, 1.182, 23.759], [9.403, 9.936, 21.942], [5.512, 8.293, 20.179], [3.824, 1.176, 23.761], [1.434, 2.942, 21.754], [0.137, 9.807, 18.012], [5.622, 9.819, 17.981], [0.737, 6.599, 15.03], [6.636, 3.107, 16.066], [5.271, 4.684, 22.242], [0.037, 3.185, 18.196], [6.822, 9.966, 19.732], [8.272, 5.024, 16.093], [4.157, 2.934, 21.954], [1.43, 9.933, 21.751], [9.08, 4.683, 23.761], [5.266, 1.182, 22.235], [2.719, 5.261, 17.109], [1.401, 6.364, 19.64], [1.387, 4.684, 23.716], [7.657, 6.713, 17.908], [9.404, 6.435, 21.951], [4.877, 9.344, 14.29], [6.395, 6.621, 16.208], [9.665, 8.184, 13.642], [3.563, 1.794, 14.086], [4.208, 4.511, 18.224], [7.054, 6.611, 14.158], [9.229, 7.888, 16.288], [0.435, 8.785, 15.503], [9.225, 6.427, 14.577], [10.418, 6.346, 18.211], [4.499, 2.454, 15.795], [0.198, 0.028, 14.377], [9.589, 1.318, 18.077], [6.508, 1.045, 16.4], [5.568, 4.822, 16.422], [9.873, 1.603, 16.135], [6.604, 8.894, 15.697], [5.424, 0.793, 13.519], [5.015, 7.826, 12.968], [2.915, 0.02, 13.037], [5.568, 2.866, 18.082], [9.417, 9.913, 12.687], [7.929, 4.707, 19.554]]}, "structure_after_r2SCAN": {"cell_angstrom": [10.5, 10.5, 29.0], "elements": "O O Si O O Si O Si Si O O O Si O O O O O O O O O O Si O O O O O Si Si O Si Si O O O O Si O O O O Si Si O Si Si Si O O Si Si O Si O O O Si O O O Si O Si O O Si O O O Si O O Hf O O O Hf O Hf O O O O O O Hf O O Hf O O O O O Hf O Hf O Hf O Hf O Hf Hf O Hf Hf Hf O Hf O O Hf O O Hf O Hf O Hf O O O O O O O O Hf Hf O Hf O O O O Hf O Hf O O O Lu Zr O Zr Zr O O Lu Zr O O O Zr O O O O O O O O Zr O", "tags": "10111001000001111011110001100110010111100010001010000010110100100001101012122121121112211211112112221122221222212121212211221221111211122221121211111111111111111111111", "positions_angstrom": [[6.943, 7.227, 11.356], [4.267, 9.809, 8.841], [0.102, 2.128, 14.601], [9.398, 5.47, 13.121], [9.94, 2.923, 13.346], [1.011, 0.326, 6.794], [6.202, 9.382, 6.92], [6.863, 1.86, 13.229], [4.406, 6.244, 7.262], [1.91, 1.123, 5.692], [3.037, 5.492, 7.653], [6.726, 3.792, 5.233], [10.164, 8.204, 6.681], [1.152, 6.47, 9.974], [7.902, 10.606, 17.566], [2.26, 9.346, 10.646], [9.002, 3.915, 11.069], [7.624, 4.59, 7.651], [2.763, 1.118, 10.298], [7.901, 0.747, 13.768], [1.62, 2.613, 14.818], [0.472, 0.552, 11.645], [8.337, 10.475, 7.911], [10.288, 6.881, 9.222], [7.386, 8.302, 8.96], [1.85, 3.983, 9.38], [8.239, 9.535, 11.126], [5.408, 3.419, 7.514], [9.9, 5.67, 8.216], [2.044, 10.752, 11.53], [6.015, 7.105, 12.643], [10.489, 1.35, 7.499], [3.357, 1.663, 6.219], [1.79, 5.103, 10.537], [8.288, 2.269, 6.579], [0.949, 4.482, 11.785], [3.261, 5.475, 11.088], [6.937, 3.265, 14.062], [7.933, 8.112, 10.457], [9.252, 4.658, 5.729], [2.946, 2.609, 7.5], [0.332, 9.541, 6.068], [5.39, 5.616, 12.65], [2.288, 4.052, 7.828], [7.985, 3.82, 6.261], [8.599, 2.178, 9.215], [7.882, 2.946, 10.45], [4.647, 9.438, 7.3], [2.805, 10.248, 9.368], [0.233, 6.815, 6.046], [1.908, 10.267, 8.018], [6.268, 4.406, 8.504], [8.918, 1.454, 7.817], [4.84, 5.424, 5.897], [6.609, 10.696, 16.563], [10.433, 8.205, 8.295], [3.025, 5.886, 13.728], [6.589, 3.795, 9.943], [7.622, 9.087, 7.574], [9.242, 7.165, 10.392], [4.16, 0.255, 6.447], [5.475, 5.844, 8.471], [9.962, 4.193, 12.328], [4.175, 7.852, 7.053], [10.364, 5.351, 6.684], [8.543, 8.26, 6.521], [1.026, 4.237, 6.827], [3.849, 5.139, 12.554], [3.768, 3.546, 12.784], [4.233, 2.712, 5.303], [7.333, 1.99, 11.647], [5.255, 3.833, 5.918], [0.393, 1.87, 19.618], [6.402, 1.906, 23.478], [6.724, 3.538, 19.413], [6.405, 5.406, 23.488], [1.15, 1.904, 23.479], [2.899, 3.312, 18.213], [2.446, 10.647, 23.11], [3.797, 11.01, 15.817], [9.075, 8.783, 18.083], [9.172, 3.654, 21.719], [5.354, 1.853, 19.854], [2.519, 5.547, 19.458], [4.323, 8.047, 15.526], [8.843, 8.906, 23.531], [6.45, 7.153, 21.526], [1.315, 3.831, 19.373], [5.225, 5.44, 19.806], [6.446, 10.656, 21.521], [6.301, 7.285, 19.428], [7.951, 1.858, 19.483], [0.011, 5.392, 19.943], [4.875, 7.437, 17.929], [6.451, 3.662, 21.524], [7.77, 8.952, 19.627], [8.949, 5.402, 17.828], [1.198, 7.15, 21.526], [2.448, 3.65, 23.112], [6.402, 8.907, 23.48], [4.192, 1.893, 17.324], [7.898, 3.544, 17.539], [7.698, 10.653, 23.105], [3.918, 10.649, 21.719], [-0.216, 1.904, 22.005], [7.699, 3.652, 23.109], [2.38, 8.635, 18.879], [7.699, 7.153, 23.112], [2.447, 7.148, 23.114], [-0.216, 8.903, 22.006], [3.592, 8.9, 23.537], [3.641, 9.194, 17.329], [3.596, 5.398, 23.538], [2.083, 8.833, 16.166], [5.033, 8.9, 22.009], [0.007, 8.865, 19.87], [3.921, 7.15, 21.726], [2.502, 6.921, 15.268], [1.15, 8.9, 23.482], [-0.213, 5.403, 22.009], [2.89, 11.027, 18.279], [1.293, 10.451, 19.304], [8.843, 1.9, 23.53], [9.17, 10.654, 21.713], [5.271, 9.005, 19.965], [3.591, 1.895, 23.532], [1.201, 3.66, 21.525], [-0.048, 10.434, 17.759], [5.424, 10.467, 17.765], [0.548, 7.094, 14.953], [6.493, 3.786, 15.895], [5.038, 5.402, 22.013], [-0.113, 3.861, 17.959], [6.606, 10.659, 19.503], [8.164, 5.638, 15.931], [3.923, 3.653, 21.725], [1.197, 10.651, 21.523], [8.846, 5.401, 23.532], [5.032, 1.9, 22.007], [2.556, 5.921, 16.892], [1.193, 7.068, 19.419], [1.154, 5.403, 23.487], [7.49, 7.31, 17.775], [9.171, 7.153, 21.722], [4.617, 9.797, 14.012], [6.302, 7.316, 16.025], [9.603, 8.696, 13.486], [3.446, 2.191, 14.106], [4.039, 5.203, 18.002], [6.95, 7.175, 14.048], [8.932, 8.466, 16.093], [0.203, 9.326, 15.361], [9.124, 6.896, 14.365], [10.24, 7.05, 17.99], [4.347, 3.139, 15.672], [0.107, 0.555, 14.241], [9.402, 1.988, 17.879], [6.332, 1.734, 16.295], [5.445, 5.52, 16.235], [9.703, 2.187, 15.959], [6.372, 9.516, 15.537], [5.36, 1.256, 13.442], [4.951, 8.277, 12.714], [2.843, 0.347, 12.974], [5.416, 3.586, 17.892], [9.291, 10.418, 12.545], [7.733, 5.357, 19.397]]}, "run_times": ["melt and quench of 2 cells with the learned potential PET-MAD, 64 runs (167 atoms): 2,313 to 8,141 s each on 4 vCPUs (AMD EPYC, Intel Xeon).", "r²SCAN relaxation, 128 runs (167 atoms): 123 to 738 s each on 16 vCPUs (AMD EPYC, Intel Xeon).", "HSE06 single point, 4 runs (167 atoms): 659 to 696 s each on 16 vCPUs (AMD EPYC)."]}